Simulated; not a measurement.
{"formula": "Cs2CdSnTe4", "space_group": "I-42m", "property": "effective masses", "method": {"name": "r²SCAN+rVV10 without spin–orbit coupling or phonons, as the bare bands' conductivity masses, averaged over each edge's carriers at 300 K", "program": "The DFT code and BoltzTraP2 26.3.1", "known_error": "In our tests against HSE06 with spin–orbit coupling, r²SCAN's mean masses were 8% off for the electrons of 12 semiconductors and 13% off for the holes of nine, which were mostly too light."}, "notes": ["A carrier's mass is the harmonic mean over directions.", "The distance to the next band is the least at one k-point, among the states within 0.1 eV of the edge.", "Spin–orbit coupling on its heavy atoms can change the masses markedly.", "Spin–orbit coupling splits a degenerate valence top, and can make the holes' density-of-states mass lighter.", "Coordinates of k are in the reciprocal axes of the conventional cell.", "The remaining notes are on the crystal's structure and ground state.", "Without spin–orbit coupling, a narrow gap in r²SCAN+rVV10 of a compound of Sb, Te, Hg or Tl can be too wide as well as too narrow.", "With spin–orbit coupling a gap in r²SCAN+rVV10 is usually too narrow, so it needn't be nearer the real one than the gap without."], "structure": {"cell": {"a": 9.097, "c": 7.504}, "sites": [["Cs", "4c", 0, 0.5, 0], ["Cd", "2a", 0, 0, 0], ["Sn", "2b", 0, 0, 0.5], ["Te", "8i", 0.165, 0.165, 0.2607]], "relaxed_in": "r²SCAN+rVV10", "starting_structure": "a calculated one, made by putting other elements into a structure from the Materials Project or the Crystallography Open Database and relaxing it with the learned potential PET-OMat"}, "values": {"electron_mass_mₑ": 0.42, "electron_masses_by_direction_mₑ": {"in the ab plane": 0.4, "along c": 0.48}, "electron_density_of_states_mass_mₑ": 0.4, "effective_density_of_conduction_states_at_300_K_per_cm3": 6.4e+18, "conduction_bottom_at": "zone-boundary point k = (1, 0, 0)", "distance_to_the_next_conduction_band_eV": 1.96, "hole_mass_mₑ": 0.91, "hole_masses_by_direction_mₑ": {"in the ab plane": 0.9, "along c": 0.95}, "hole_density_of_states_mass_mₑ": 1.6, "effective_density_of_valence_states_at_300_K_per_cm3": 5.2e+19, "valence_top_at": "Γ", "distance_to_the_next_valence_band_eV": 0.0}, "ground_state": {"method": "r²SCAN+rVV10", "program": "dft", "energy_above_hull_meV_per_atom": 0, "magnetic_order": "none"}, "notes_on_the_results": {"notes": ["Two bands meet at the valence top, to within 5 meV."]}, "run_times": {"this_property": ["r²SCAN+rVV10 single point with band energies (8 atoms, 3×3×3 k-mesh, bands at 27 k-points): 25 s on 4 vCPUs (Intel Xeon).", "r²SCAN+rVV10 single point with band energies, 5 runs (8 atoms, 3×3×3 k-mesh): from 12 s (bands at 67 k-points) to 21 s (bands at 320 k-points) on 16 vCPUs, summing to 81 s.", "BoltzTraP2, band interpolation and Boltzmann transport (8 atoms, 4 bands, 402 irreducible k-points): 12 s on 4 vCPUs (AMD EPYC).", "Together these used 24 vCPU-minutes."]}}